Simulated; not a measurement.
{"formula": "LaMg3Al8", "space_group": "P3m1", "property": "relaxed structure and formation energy", "method": {"name": "r²SCAN", "program": "dft", "known_error": "On alloys and other crystals with few anions or none in our tests, it missed measured formation enthalpies by 0.05 eV per atom and volumes by 1.5% on average. Its competing phases and elements may have used one too. Put on one zero, their energies agreed within 0.13 meV per atom in nine of ten, but about one magnetic run in fifty ended in another state."}, "notes": ["A learned potential took the relaxation's first steps, and DFT finished it. No distortion of lower symmetry was looked for, except any that an order of spins or orbitals brings, so the crystal may be unstable against one.", "The hull is built from a list of measured and predicted phases of these elements, in the same method. Most of those were relaxed by a learned potential and then loosely by DFT, which in a few left the potential's cell as it was.", "The states at the Fermi level are averaged over about 0.1 eV.", "A label such as Mg1 counts that element's sites, in the structure's order.", "The formation energy is relative to double hcp La, hcp Mg and fcc Al.", "Our list of phases has no other structure of this formula, so none was compared."], "values": {"formation_energy_eV_per_atom": -0.144, "energy_above_hull_meV_per_atom": 25, "cohesive_energy_eV_per_atom": 3.29, "band_gap_eV": 0.0, "states_at_fermi_level_per_eV_per_atom": 0.34, "unenhanced_sommerfeld_coefficient_mJ_per_K2_per_mol_of_atoms": 0.79, "density_g_per_cm3": 3.04, "volume_Å3_per_atom": 19.5, "magnetic_order": "none", "dimensions_of_bonding": 3, "is_polar": true, "nearest_neighbours_Å": {"Al–Al": 2.66, "Mg–Al": 3.07, "Mg–Mg": 3.14, "La–Al": 3.21}, "neighbours": {"La": "12 Al (3 at 3.21 and 9 at 3.25 Å) and 4 Mg (1 at 3.34 and 3 at 3.44 Å)", "Mg1": "12 Al (3 at 3.07, 6 at 3.22 and 3 at 3.25 Å), 1 La at 3.34 Å and 3 Mg at 3.37 Å", "Mg2": "12 Al (3 at 3.11, 6 at 3.20 and 3 at 3.24 Å) and 4 Mg (1 at 3.14 and 3 at 3.37 Å)", "Mg3": "1 Mg at 3.14 Å, 12 Al (6 at 3.18, 3 at 3.28 and 3 at 3.34 Å) and 3 La at 3.44 Å", "Al1": "6 Al (3 at 2.66 and 3 at 2.74 Å) and 6 Mg (3 at 3.24 and 3 at 3.25 Å) [icosahedron]", "Al2": "6 Al (3 at 2.78 and 3 at 2.79 Å), 3 La at 3.25 Å and 3 Mg at 3.28 Å [icosahedron]", "Al3": "6 Al at 2.71 to 2.84 Å, 4 Mg (1 at 3.11, 2 at 3.22 and 1 at 3.34 Å) and 2 La at 3.25 Å [icosahedron]", "Al4": "6 Al at 2.66 to 2.84 Å, 5 Mg (1 at 3.07, 2 at 3.18 and 2 at 3.20 Å) and 1 La at 3.21 Å [icosahedron]"}, "lowest_mixture_of_other_formulas": [{"formula": "MgAl2", "space_group": "P6_3/mmc", "share_of_atoms": 0.438, "formation_energy_eV_per_atom": -0.012, "structure_is_from": "the Materials Project"}, {"formula": "La3Al11", "space_group": "Immm", "share_of_atoms": 0.389, "formation_energy_eV_per_atom": -0.414, "structure_is_from": "the Materials Project"}, {"formula": "Mg3Al2", "space_group": "P4_132", "share_of_atoms": 0.174, "formation_energy_eV_per_atom": -0.018, "structure_is_from": "OQMD"}], "energy_above_that_mixture_meV_per_atom": 25}, "structure": {"cell": {"a": 5.545, "c": 8.787}, "sites": [["La", "1a", 0, 0, 0], ["Mg", "1a", 0, 0, 0.3798], ["Mg", "1b", "1/3", "2/3", 0.4997], ["Mg", "1b", "1/3", "2/3", 0.8574], ["Al", "1c", "2/3", "1/3", 0.4432], ["Al", "1c", "2/3", "1/3", 0.9361], ["Al", "3d", 0.4961, 0.5039, 0.1937], ["Al", "3d", 0.8377, 0.1623, 0.6811]], "relaxed_in": "r²SCAN", "before_relaxation": {"source": "a calculated one from the Alexandria database", "space_group": "P3m1", "cell": {"a": 5.563, "c": 8.88}, "sites": [["La", "1a", 0, 0, 0], ["Mg", "1a", 0, 0, 0.3789], ["Mg", "1b", "1/3", "2/3", 0.4976], ["Mg", "1b", "1/3", "2/3", 0.8594], ["Al", "1c", "2/3", "1/3", 0.4425], ["Al", "1c", "2/3", "1/3", 0.9358], ["Al", "3d", 0.4963, 0.5037, 0.1909], ["Al", "3d", 0.8372, 0.1628, 0.681]]}}, "notes_on_the_results": {"notes": ["The relaxed crystal is itself among the listed phases, one from Alexandria.", "No moments survive from a start with parallel spins."]}, "run_times": {"relaxation_and_ground_state": ["The learned potential PET-MAD, first guess at the structure, which DFT may not use (12 atoms): 10 s on 4 vCPUs (Intel Xeon).", "r²SCAN single point, 4 runs (12 atoms): from 11 s (196 k-points, light settings) to 32 s (450 k-points) on 4 vCPUs, summing to 81 s.", "r²SCAN relaxation, 2 runs (12 atoms): 12 s (450 k-points, 4 steps) and 14 s (240 k-points, 6 steps) on 16 vCPUs (AMD EPYC).", "r²SCAN single point with band energies (12 atoms, 240 k-points, bands at 139 k-points): 13 s on 16 vCPUs (AMD EPYC).", "Together these used 16 vCPU-minutes."]}}